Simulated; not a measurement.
{"formula": "PbSe2", "space_group": "Pa-3", "property": "surface energy and band edges", "of": {"face": "(1 1 1)", "terminations": ["half a plane of Pb, with Se at 0.89 Å beneath it as cut", "half a plane of Pb, with Se at 0.89 Å beneath it as cut"]}, "method": {"name": "r²SCAN+rVV10 on a slab, with HSE06 for the band edges that are marked so", "program": "dft", "known_error": "In our tests on ten faces, ionisation energies were on average 0.4 eV off in HSE06 and 0.8 in r²SCAN, and up to 1.1 and 1.7 too low (MgO), and seven faces' affinities 0.3 and 0.4 eV off on average, and up to 0.9 and 1.2; the surface energy is untested."}, "notes": ["The band edges are the crystal's own, and leave out the face's states in the gap, which either side may hold.", "The cut leaves half of one plane on each side, and a face that ends in a whole plane can have very different values.", "The cut breaks 13.4 Pb–Se (3.06 Å) bonds per nm², for the two new faces together.", "The slab's two sides end in the same planes, but their atoms may lie differently, so its energy and stress are their means, and any pair of numbers has one for each.", "The slab is bare and stoichiometric. A learned potential (PET-OMat) chose its cut and starting positions, from which r²SCAN+rVV10 relaxed it, with its middle held. A reconstruction may have been missed.", "The remaining notes are on the crystal's structure and ground state.", "The ground state's two gaps alone don't show whether spin–orbit coupling has inverted the bands.", "Without spin–orbit coupling, the gap in r²SCAN+rVV10 of a compound of Pb, Bi or Po can be far wider than the real one, as it is in PbTe and Bi₂Te₃.", "With spin–orbit coupling a gap in r²SCAN+rVV10 is usually too narrow, unless the bands are inverted, so it needn't be nearer the real one than the gap without."], "caution": "Some of these results are doubtful; see the notes after them.", "structure": {"cell": {"a": 7.179}, "sites": [["Pb", "4a", 0, 0, 0], ["Se", "8c", 0.4048, 0.4048, 0.4048]], "relaxed_in": "r²SCAN+rVV10", "starting_structure": "a calculated one from the Open Quantum Materials Database", "slab": {"atoms": 60, "thickness_A": 20.7, "surface_cell": {"a": 10.15, "b": 10.15, "gamma": 60.0}}}, "values": {"mean_surface_energy_J_per_m2": 0.43, "ionisation_energy_eV": [3.58, 3.52], "electron_affinity_eV": [3.03, 2.98], "ionisation_energy_hse06_eV": [3.66, 3.6], "electron_affinity_hse06_eV": [2.74, 2.68], "empty_surface_states_below_conduction_bottom_eV": 0.2, "mean_tensile_surface_stress_averaged_over_directions_N_per_m": 0.4, "outer_atoms_move_out_from_slab_middle_A": [{"Pb": -0.45}, {"Pb": {"least": -0.52, "greatest": -0.32}}]}, "ground_state": {"method": "r²SCAN+rVV10", "program": "dft", "energy_above_hull_meV_per_atom": 67, "magnetic_order": "none"}, "notes_on_the_results": {"notes": ["The values leave out spin–orbit coupling, which takes the crystal's gap from 0.54 to 0.10 eV, and can move both band edges. If it inverts the bands, the real face may have states that cross the gap.", "Another cut of this face, which the learned potential puts about as low or lower, wasn't calculated to the end or failed a check.", "The remaining notes are on the crystal's structure and ground state.", "Another structure of this formula, one from the Materials Project in space group I4/mcm, lies 37 meV per atom below the crystal."]}, "run_times": {"this_property": ["The learned potential PET-OMat, first guess at the structure, which DFT may not use (12 atoms): 10 s on 4 vCPUs (AMD EPYC).", "The learned potential PET-OMat, screening and relaxations of candidate slabs, 3 runs (at most 128 atoms): from 1.8 min (1 face) to 7.6 min (9 faces) on 16 vCPUs (AMD EPYC), summing to 15 min.", "r²SCAN+rVV10 relaxation in a fixed cell, 7 runs (cell with vacuum): from 28 s (24 atoms, 16 k-points, 4 steps) to 4.2 min (60 atoms, 9 k-points, 10 steps) on 16 vCPUs (AMD EPYC), summing to 13 min.", "r²SCAN+rVV10 single point, 14 runs: from 15 s (36 atoms, 6 k-points, cell with vacuum) to 97 s (60 atoms, 36 k-points, cell with vacuum) on 16 vCPUs (AMD EPYC), summing to 11 min.", "r²SCAN+rVV10 single point, 4 runs: from 11 s (12 atoms, 81 k-points) to 28 s (24 atoms, 9 k-points, cell with vacuum) on 4 vCPUs (AMD EPYC), summing to 70 s.", "r²SCAN+rVV10 single point with band energies, 3 runs (cell with vacuum): from 54 s (36 atoms, 16 k-points, bands at 16 k-points) to 2.7 min (60 atoms, 9 k-points, bands at 14 k-points) on 16 vCPUs (AMD EPYC), summing to 5.6 min.", "r²SCAN+rVV10 single point with band energies (12 atoms, 54 k-points, bands at 1 k-point): 9 s on 4 vCPUs (AMD EPYC).", "HSE06 single point with band energies (12 atoms, 54 k-points, bands at 2 k-points): 39 s on 16 vCPUs (AMD EPYC).", "HSE06 single point, 3 runs (cell with vacuum): from 99 s (24 atoms, 9 k-points) to 2.5 min (36 atoms, 6 k-points) on 16 vCPUs (AMD EPYC), summing to 6.2 min.", "Together these used 14 vCPU-hours.", "These runs were for 5 cuts of its faces together."]}}